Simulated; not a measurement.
{"formula": "Zr5Sb3", "space_group": "Pnma", "property": "relaxed structure and formation energy", "method": {"name": "r²SCAN", "program": "dft", "known_error": "On compounds other than oxides and halides in our tests, it missed measured formation enthalpies by 0.06 eV per atom and volumes by 1.6% on average. Its competing phases and elements may have used one too. Put on one zero, their energies agreed within 0.13 meV per atom in nine of ten, but about one magnetic run in fifty ended in another state."}, "notes": ["A learned potential took the relaxation's first steps, and DFT finished it. No distortion of lower symmetry was looked for, except any that an order of spins or orbitals brings, so the crystal may be unstable against one.", "The values with spin–orbit coupling rest on a further run, with no atom moved. All the others leave it out.", "The hull is built from a list of measured and predicted phases of these elements, in the same method. Most of those were relaxed by a learned potential and then loosely by DFT, which in a few left the potential's cell as it was.", "In our tests the cohesive energies of 22 transition metals missed by 0.4 eV per atom on average, and a compound carries its elements' errors in proportion.", "The states at the Fermi level are averaged over about 0.1 eV.", "A label such as Zr1 counts that element's sites, in the structure's order.", "The formation energy is relative to ω-Zr (lower in r²SCAN than its usual form) and rhombohedral Sb.", "The relaxed crystal is itself among the listed phases, one from the Materials Project."], "structure": {"cell": {"a": 10.848, "b": 8.837, "c": 7.609}, "sites": [["Zr", "4c", 0.0037, 0.25, 0.0276], ["Zr", "4c", 0.2342, 0.25, 0.3187], ["Zr", "4c", 0.2892, 0.25, 0.8297], ["Zr", "8d", 0.0539, 0.0558, 0.6996], ["Sb", "4c", 0.4761, 0.25, 0.0893], ["Sb", "8d", 0.1779, 0.5084, 0.0664]], "relaxed_in": "r²SCAN", "before_relaxation": {"source": "a calculated one from the Materials Project", "space_group": "Pnma", "cell": {"a": 10.845, "b": 8.85, "c": 7.609}, "sites": [["Zr", "4c", 0.0033, 0.25, 0.0277], ["Zr", "4c", 0.2332, 0.25, 0.3185], ["Zr", "4c", 0.2887, 0.25, 0.8272], ["Zr", "8d", 0.0532, 0.056, 0.6994], ["Sb", "4c", 0.4745, 0.25, 0.0893], ["Sb", "8d", 0.1778, 0.5078, 0.0657]]}}, "values": {"formation_energy_eV_per_atom": -0.779, "energy_above_hull_meV_per_atom": 12, "cohesive_energy_eV_per_atom": 5.29, "band_gap_eV": 0.0, "states_at_fermi_level_per_eV_per_atom": 0.58, "unenhanced_sommerfeld_coefficient_mJ_per_K2_per_mol_of_atoms": 1.36, "density_g_per_cm3": 7.48, "volume_Å3_per_atom": 22.79, "magnetic_order": "none", "formation_energy_with_spin_orbit_eV_per_atom": -0.779, "band_gap_with_spin_orbit_eV": 0.0, "states_at_fermi_level_with_spin_orbit_per_eV_per_atom": 0.57, "dimensions_of_bonding": 3, "is_polar": false, "nearest_neighbours_Å": {"Zr–Sb": 2.83}, "neighbours": {"Zr1": "5 Sb (1 at 2.93, 2 at 2.98 and 2 at 2.99 Å) and 8 Zr at 3.08 to 3.58 Å", "Zr2": "6 Sb at 2.89 to 3.15 Å and 5 Zr at 3.15 to 3.77 Å", "Zr3": "5 Sb (1 at 2.83, 2 at 2.95 and 2 at 3.15 Å) and 7 Zr at 3.23 to 3.77 Å", "Zr4": "5 Sb at 2.85 to 3.15 Å and 7 Zr at 3.08 to 3.66 Å", "Sb1": "8 Zr at 2.83 to 3.15 Å [triangular dodecahedron]", "Sb2": "9 Zr at 2.95 to 3.15 Å"}, "shortest_distances_of_other_pairs_Å": {"Sb–Sb": 3.96}, "lowest_mixture_of_other_formulas": [{"formula": "Zr10Sb7", "space_group": "P-31m", "share_of_atoms": 0.531, "formation_energy_eV_per_atom": -0.831, "structure_is_from": "our own calculations"}, {"formula": "Zr2Sb", "space_group": "I4/mmm", "share_of_atoms": 0.469, "formation_energy_eV_per_atom": -0.745, "structure_is_from": "the Materials Project"}], "energy_above_that_mixture_meV_per_atom": 12}, "measured": ["Measured on Zr5Sb3 (P63/mcm): Sommerfeld coefficient 3.01 mJ/(K² mol of atoms) (down to 0.4 K, from the heat capacity, on a polycrystal).", "Measured on Zr5Sb3 (P63/mcm): band gap 0 eV (metallic, no gap)."], "notes_on_the_results": {"notes": ["No lower state came from starting with parallel or opposed spins."]}, "run_times": {"relaxation_and_ground_state": ["The learned potential PET-MAD, first guess at the structure, which DFT may not use (32 atoms): 11 s on 4 vCPUs (AMD EPYC).", "r²SCAN single point, 16 runs: from 14 s (32 atoms, 54 k-points, light settings) to 70 s (32 atoms, 54 k-points, spin-polarised, light settings) on 16 vCPUs (AMD EPYC), summing to 10 min.", "r²SCAN relaxation (32 atoms, 72 k-points, 6 steps): 39 s on 16 vCPUs (AMD EPYC).", "r²SCAN single point with band energies (32 atoms, 72 k-points, bands at 93 k-points): 84 s on 16 vCPUs (AMD EPYC).", "r²SCAN single point with density of states (32 atoms, 36 k-points, 288-point k-mesh for the density of states): 39 s on 16 vCPUs (AMD EPYC).", "r²SCAN+SOC single point with density of states (32 atoms, 36 k-points, 288-point k-mesh for the density of states): 3.7 min on 16 vCPUs (AMD EPYC).", "Together these used 4.4 vCPU-hours."]}}